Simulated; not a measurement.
{"formula": "Sr4N2S", "space_group": "Cmcm", "property": "lattice thermal conductivity", "of": {"temperature_K": 600}, "method": {"name": "the phonons' Boltzmann equation with three-phonon, four-phonon and isotope scattering, and wave-like tunnelling between branches, on forces from r²SCAN", "program": "The DFT code, phono3py 4.13 and FourPhonon 1.3, with our own scripts for the force constants", "known_error": "In our tests near 300 K, some in PBEsol, crystals that were too anharmonic for this method or had imaginary modes came out at 0.3 to 4 times the measured value."}, "notes": ["The crystal is taken as perfectly ordered, and any mixing of its elements on one kind of site, as in a solid solution, would usually lower the conductivity, and greatly if their masses differ widely.", "An element's sites are numbered in the order in which the structure lists them.", "Wavevectors q are in the reciprocal axes of the conventional cell."], "caution": "Some of these results are doubtful; see the notes after them.", "values": {"conductivity_W_per_m_K": null}, "structure": {"cell": {"a": 3.93, "b": 12.969, "c": 12.75}, "sites": [["Sr", "4a", 0, 0, 0], ["Sr", "4c", 0, 0.4435, 0.25], ["Sr", "8f", 0, 0.2666, 0.6059], ["N", "8f", 0, 0.3625, 0.0683], ["S", "4c", 0, 0.1082, 0.25]], "relaxed_in": "r²SCAN", "starting_structure": "a calculated one from the Alexandria database"}, "ground_state": {"method": "r²SCAN", "program": "dft", "energy_above_hull_meV_per_atom": 28, "magnetic_order": "none"}, "notes_on_the_results": {"notes": ["The conductivity isn't settled, since at 600 K the calculated widths of its phonons are on average 10.2% of their frequencies, and we trust this perturbation theory only up to 8%. The fitted force constants give no imaginary phonon.", "The solution itself came to 1.17 W/(m K), as a mean over directions. That and the figures below may be far off, and count as no values. In our tests, crystals that were too anharmonic mostly came out at 0.4 to 0.9 times their measured conductivities, but CuI at 4 times. The force constants were fitted to the forces in 100 randomly displaced supercells, with Born charges found by perturbation theory with r²SCAN.", "By direction, the solution came to 1.37 W/(m K) along a, 1.00 along b and 1.14 along c.", "The heat capacity is 1.75 MJ/(m³ K). In displacements as large as classical thermal motion's, the cubic forces are 25% of the harmonic ones. The strongest bonds set that figure, which says little of a loosely held atom. Over all the modes, most of which carry little heat, the phonons' widths are on average 10.2% of their frequencies. Four-phonon collisions make 22% of the scattering of those that carry the heat.", "Half of the heat is carried by phonons below 54 cm⁻¹, and nine tenths below 207, in a spectrum that reaches 456. Half is carried by free paths of over 4.4 nm, in modes that hold 1.5% of the heat capacity. Half is carried by phonons that are faster than 2.3 km/s, and half by those that live longer than 1.8 ps. These medians follow whichever modes still carry the heat, so more scattering can raise them.", "By frequency, in steps of 50 cm⁻¹ from zero, the shares of the heat are 48, 27, 11, 3, 4 and 3%, with 4% above 300. By branch, counted from the lowest at each wavevector, the first 6 carry 16, 19, 18, 5, 6 and 1%, and the other 36 together 34%.", "These are the 8 modes with the largest shares of the heat on this mesh of 650 wavevectors, each with its number of equivalent wavevectors, its frequency, speed and lifetime, and their joint share: branch 3 at q = (0, 0, 1/5), ×2, 24 cm⁻¹, 4.6 km/s, 17 ps, 3.1%; branch 3 at q = (0, 1/5, 0), ×2, 25 cm⁻¹, 4.9 km/s, 16 ps, 3.1%; branch 3 at q = (0, 1/5, 1/5), ×4, 35 cm⁻¹, 4.6 km/s, 8.7 ps, 2.9%; branch 1 at q = (0, 0, 1/5), ×2, 12 cm⁻¹, 2.2 km/s, 42 ps, 1.8%; branch 2 at q = (0, 1/5, 1/5), ×4, 19 cm⁻¹, 2.5 km/s, 19 ps, 1.7%; branch 2 at q = (1/13, 1/5, 1/5), ×8, 29 cm⁻¹, 2.8 km/s, 7.5 ps, 1.7%; branch 1 at q = (0, 1/5, 0), ×2, 13 cm⁻¹, 2.5 km/s, 32 ps, 1.7%; branch 2 at q = (0, 0, 1/5), ×2, 14 cm⁻¹, 2.5 km/s, 30 ps, 1.7%. The modes nearest Γ also stand for the longer waves that the mesh misses, so their shares, and those of the lowest frequencies, depend on the mesh. The four-phonon rates are sampled at random, so the lifetime and share of a mode that is scattered mostly that way can be far off.", "It would be 24% higher without four-phonon scattering, the same with one isotope of each element, and 1% lower by relaxation times, which treat every collision as resisting the flow. Tunnelling between modes gives 34% of it, or 0.40 W/(m K), which is left out of the shares of the heat above. Our own correction for the longest sound waves, which phono3py's mesh samples poorly, gives 7% of the conductivity. In grains of 100 nm, whose walls scatter every phonon, it is 1.07 W/(m K), or 91% as much. That includes 0.40 W/(m K) of tunnelling, which was calculated again with the walls' scattering added to the modes' widths. Of the heat in those grains, tunnelling aside, half is carried below 62 cm⁻¹ and nine tenths below 227, and the lowest three branches carry 47%. With tunnelling, the conductivity within such a grain is 1.30 W/(m K) along a, 0.89 along b and 1.01 along c. Tunnelling isn't calculated again for the mean values without four-phonon scattering and with one isotope of each element, but is held at 0.40 W/(m K).", "By the fitted force constants, the lowest optical mode at Γ is 44 cm⁻¹, moving the atoms mostly along b, with 89% of its kinetic energy on Sr (46% on Sr1 and 43% on Sr3); and the lowest mode of the waves that double the cell, at q = (0, 0, 1/2), is 29 cm⁻¹, moving the atoms mostly along a, with 86% of its kinetic energy on Sr (50% on Sr3 and 19% on Sr1). Under 40 cm⁻¹ the fit can be off by tens of cm⁻¹, and can hide a weak instability. A mode can be low because its atoms are heavy, so these shares needn't show which atom is held most loosely.", "At 600 K its phonons are strongly damped. Heat then also shifts their frequencies, which is left out, and can change the value by a third or more.", "A separate calculation of its harmonic spectrum, by frozen waves, found no imaginary mode at its own wavevectors.", "The remaining notes are on the crystal's structure and ground state.", "At its size, the gap in r²SCAN is typically 20 to 40% too narrow, by our tests, and can be under half the real one."]}, "run_times": {"this_property": ["Drawing of randomly displaced supercells: 1 s on 4 vCPUs (AMD EPYC).", "r²SCAN single point, 104 runs: from 6 s (42 atoms, 2×2×2 k-mesh) to 41 s (70 atoms, 10 k-points) on 16 vCPUs, summing to 32 min.", "r²SCAN DFPT permittivity and Born charges with their ground state (14 atoms, 80 k-points, further k-points of its own for the field's response): 79 s on 16 vCPUs (AMD EPYC).", "phono3py and FourPhonon, phonon Boltzmann transport with three-phonon scattering and randomly sampled four-phonon processes, after a fit of force constants to given forces (14 atoms, 650 three-phonon q-points): 3.3 min on 16 vCPUs (Intel Xeon).", "Together these used 9.7 vCPU-hours."]}}